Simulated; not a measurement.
{"formula": "Gd5Bi3", "space_group": "P6_3/mcm", "property": "relaxed structure and formation energy", "method": {"name": "r²SCAN+rVV10", "program": "dft", "known_error": "On compounds with a large volume per atom in our tests, it missed measured formation enthalpies by 0.06 eV per atom and volumes by 1.7% on average. Its competing phases and elements may have used any of our builds. Put on one zero, their energies agreed within 0.13 meV per atom in nine of ten, but about one magnetic run in fifty ended in another state."}, "notes": ["A learned potential took the relaxation's first steps, and DFT finished it. No distortion of lower symmetry was looked for, except any that an order of spins or orbitals brings, so the crystal may be unstable against one.", "The values with spin–orbit coupling rest on a further run, with no atom moved and the spins started along c. All the others leave it out. In our tests on four compounds of Pb, formation energies lay 0.12 eV per atom below measured enthalpies on average without the coupling, and 0.03 below with it.", "The hull is built from a list of measured and predicted phases of these elements, in the same method. Most of those were relaxed by a learned potential and then loosely by DFT, which in a few left the potential's cell as it was.", "Without spin–orbit coupling, which lowers free atoms of Tl, Pb, Bi and Po, the cohesive energy is too high.", "The states at the Fermi level are averaged over about 0.1 eV.", "A label such as Gd1 counts that element's sites, in the structure's order.", "A non-collinear magnetic order, of which none was calculated, may be lower."], "caution": "Some of these results are doubtful; see the notes after them.", "structure": {"cell": {"a": 9.25, "c": 6.41}, "sites": [["Gd", "4d", "1/3", "2/3", 0], ["Gd", "6g", 0.2505, 0, 0.25], ["Bi", "6g", 0.6138, 0, 0.25]], "relaxed_in": "r²SCAN+rVV10", "before_relaxation": {"source": "a calculated one from the Open Quantum Materials Database", "space_group": "P6_3/mcm", "cell": {"a": 9.244, "c": 6.408}, "sites": [["Gd", "4d", "1/3", "2/3", 0], ["Gd", "6g", 0.243, 0, 0.25], ["Bi", "6g", 0.61, 0, 0.25]]}}, "values": {"formation_energy_eV_per_atom": -0.911, "energy_above_hull_meV_per_atom": 0, "cohesive_energy_eV_per_atom": 4.55, "band_gap_eV": 0.0, "states_at_fermi_level_per_eV_per_atom": 0.37, "unenhanced_sommerfeld_coefficient_mJ_per_K2_per_mol_of_atoms": 0.88, "density_g_per_cm3": 9.88, "volume_Å3_per_atom": 29.69, "magnetic_order": "antiferromagnetic", "kind_of_order_is_decided_in_this_method": true, "net_moment_μB_per_formula_unit": 0.0, "formation_energy_with_spin_orbit_eV_per_atom": -0.889, "band_gap_with_spin_orbit_eV": 0.0, "states_at_fermi_level_with_spin_orbit_per_eV_per_atom": 0.38, "dimensions_of_bonding": 3, "is_polar": false, "nearest_neighbours_Å": {"Gd–Bi": 3.14, "Gd–Gd": 3.2}, "neighbours": {"Gd1": "8 Gd (2 at 3.20 and 6 at 3.88 Å) and 6 Bi at 3.29 Å", "Gd2": "5 Bi (2 at 3.14, 1 at 3.36 and 2 at 3.44 Å) and 10 Gd (4 at 3.88, 4 at 3.95 and 2 at 4.01 Å)", "Bi": "9 Gd at 3.14 to 3.44 Å"}, "shortest_distances_of_other_pairs_Å": {"Bi–Bi": 3.83}, "lowest_mixture_of_other_formulas": [{"formula": "Gd2Bi", "space_group": "I4/mmm", "share_of_atoms": 0.562, "formation_energy_eV_per_atom": -0.832, "structure_is_by_analogy": true}, {"formula": "Gd4Bi3", "space_group": "I-43d", "share_of_atoms": 0.438, "formation_energy_eV_per_atom": -1.013, "structure_is_by_analogy": true}], "energy_above_that_mixture_meV_per_atom": 0}, "notes_on_the_results": {"notes": ["The formation energy is relative to ferromagnetic hcp Gd and rhombohedral Bi.", "Another structure of this formula, one built by analogy with a form of Sm₅Bi₃, in space group Pnma, lies 17 meV per atom above the crystal.", "The relaxed crystal is itself among the listed phases, one built by analogy with a form of Tb₅Bi₃.", "In its magnetic order, a distortion strains the crystal by up to 0.4% and shifts atoms by up to 0.09 Å, which is averaged out in the structure that is given.", "r²SCAN+rVV10 can choose the wrong magnetic order in a metal."]}, "run_times": {"relaxation_and_ground_state": ["r²SCAN+rVV10 single point (16 atoms, 36 k-points, spin-polarised): 50 s on 4 vCPUs (Intel Xeon).", "r²SCAN+rVV10 single point, 15 runs (spin-polarised): from 18 s (16 atoms, 150 k-points, light settings) to 4.2 min (32 atoms, 144 k-points) on 16 vCPUs (AMD EPYC), summing to 15 min.", "r²SCAN+rVV10 relaxation, 2 runs (spin-polarised, 5 steps): 31 s (16 atoms, 96 k-points) and 89 s (32 atoms, 40 k-points) on 16 vCPUs (AMD EPYC).", "r²SCAN+rVV10 single point with band energies (32 atoms, 144 k-points, bands at 100 k-points, spin-polarised): 6.0 min on 16 vCPUs (AMD EPYC).", "r²SCAN+rVV10 single point with density of states (32 atoms, 30 k-points, 240-point k-mesh for the density of states, spin-polarised): 1.9 min on 16 vCPUs (AMD EPYC).", "r²SCAN+rVV10+SOC single point with density of states (32 atoms, 30 k-points, 240-point k-mesh for the density of states): 9.6 min on 16 vCPUs (AMD EPYC).", "Together these used 9.3 vCPU-hours."]}}